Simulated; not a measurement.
{"formula": "KSb2(PO4)(SO4)2", "space_group": "P-1", "property": "Seebeck coefficient against doping and temperature", "of": {"carriers": "electrons"}, "method": {"name": "Boltzmann equation at a constant relaxation time, on r²SCAN's bands with spin–orbit coupling", "program": "The DFT code and BoltzTraP2 26.3.1", "known_error": "In our only tests with gaps over 1 eV in r²SCAN, on three oxides and TiCoSb, whose gaps reach 2.2 eV, it fell short of all 14 measured coefficients, typically by a third. Our checks add no k-points between the lines that a note describes, so a value can occasionally be off by several times what they show, above all where many bands cross near an edge, as in a supercell."}, "notes": ["Each mass is that of one parabolic band with as many electrons and the same conductivity or Seebeck coefficient.", "While one sign of carrier conducts, the coefficient depends on how the relaxation time changes with energy, and not on its length. The second set of values has scattering in proportion to the density of states, which in doped crystals missed measurements by more, nearly always falling short, and sometimes had the wrong sign.", "The highest power factor is sought among the dopings of 10¹⁷ to 10²¹ per cm³ that give the coefficient the carriers' own sign, and leave the Fermi level within 0.5 eV of the gap.", "Doping only moves the Fermi level in the static crystal's bands, which is crude at 10²¹ per cm³. Phonon drag and polarons are left out, and whether the crystal can be so doped or so heated isn't calculated.", "The remaining notes are on the crystal's structure and ground state.", "The gap in r²SCAN is typically 20 to 30% too narrow, by our tests."], "caution": "Some of these results are doubtful; see the notes after them.", "structure": {"cell": {"a": 5.175, "b": 7.951, "c": 12.629, "alpha": 82.52, "beta": 87.62, "gamma": 86.72}, "sites": [["K", "2i", 0.2266, 0.3402, 0.1492], ["Sb", "2i", 0.2799, 0.2332, 0.4622], ["Sb", "2i", 0.3121, 0.1968, 0.8324], ["P", "2i", 0.2336, 0.5347, 0.6429], ["S", "2i", 0.2027, 0.8882, 0.3399], ["S", "2i", 0.2395, 0.7791, 0.0188], ["O", "2i", -0.0018, 0.6904, 0.0577], ["O", "2i", 0.0137, 0.3478, 0.36], ["O", "2i", 0.0715, 0.1074, 0.6877], ["O", "2i", 0.2102, 0.4263, 0.7529], ["O", "2i", 0.2224, 0.8321, 0.4557], ["O", "2i", 0.243, 0.9445, 0.0569], ["O", "2i", 0.2493, 0.4357, 0.5476], ["O", "2i", 0.2708, 0.7799, 0.9042], ["O", "2i", 0.3135, 0.0559, 0.3112], ["O", "2i", 0.3543, 0.7611, 0.2803], ["O", "2i", 0.4643, 0.667, 0.072], ["O", "2i", 0.475, 0.6385, 0.6444]], "relaxed_in": "r²SCAN", "starting_structure": "a calculated one from the Materials Project"}, "values": {"net_doping_per_cm3": [1e+18, 1e+19, 1e+20, 1e+21], "seebeck_coefficient_microvolt_per_K": {"300 K": [-619, -421, -224, -64], "600 K": [-689, -491, -293, -112], "900 K": [-726, -527, -329, -134]}, "seebeck_coefficient_with_scattering_by_density_of_states_microvolt_per_K": {"300 K": [-603, -405, -210, -36], "600 K": [-665, -467, -269, -77], "900 K": [-698, -499, -301, -104]}, "seebeck_coefficient_by_axis_microvolt_per_K": {"best conducting": {"300 K": [-624, -426, -229, -67], "600 K": [-694, -495, -298, -114], "900 K": [-728, -530, -332, -135]}, "second": {"300 K": [-589, -391, -193, -37], "600 K": [-659, -461, -264, -91], "900 K": [-705, -506, -309, -125]}, "third": {"300 K": [-625, -427, -225, -48], "600 K": [-682, -484, -285, -114], "900 K": [-725, -527, -330, -144]}}, "conductivity_over_relaxation_time_1e18_per_ohm_m_s": {"300 K": [0.014, 0.14, 1.4, 10], "600 K": [0.012, 0.12, 1.1, 9.6], "900 K": [0.0098, 0.098, 0.96, 8.3]}, "conductivity_over_relaxation_time_by_axis_1e18_per_ohm_m_s": {"best conducting": {"300 K": [0.034, 0.34, 3.3, 27], "600 K": [0.029, 0.29, 2.9, 25], "900 K": [0.025, 0.25, 2.5, 22]}, "second": {"300 K": [0.0064, 0.064, 0.58, 2.6], "600 K": [0.0041, 0.041, 0.39, 2.5], "900 K": [0.003, 0.03, 0.29, 2.2]}, "third": {"300 K": [0.0018, 0.018, 0.18, 1.0], "600 K": [0.0015, 0.015, 0.14, 1.1], "900 K": [0.0012, 0.012, 0.12, 1.0]}}, "fermi_level_above_the_conduction_band_bottom_eV": {"300 K": [-0.13, -0.07, -0.01, 0.12], "600 K": [-0.31, -0.19, -0.07, 0.1], "900 K": [-0.51, -0.33, -0.15, 0.07]}, "conductivity_mass_in_electron_masses": {"300 K": [2.0, 2.0, 2.1, 2.8], "600 K": [2.4, 2.4, 2.5, 2.9], "900 K": [2.9, 2.9, 2.9, 3.4]}, "seebeck_mass_in_electron_masses": {"300 K": [2.6, 2.6, 2.5, 2.2], "600 K": [2.3, 2.3, 2.2, 2.1], "900 K": [2.0, 2.0, 2.0, 1.7]}, "highest_power_factor_over_relaxation_time_1e10_W_per_m_K2_s": {"300 K": 7.3, "600 K": 14, "900 K": 17}, "doping_at_that_power_factor_per_cm3": {"300 K": 2e+20, "600 K": 4e+20, "900 K": 6e+20}, "seebeck_coefficient_at_that_power_factor_microvolt_per_K": {"300 K": -179, "600 K": -170, "900 K": -183}, "gap_of_these_bands_eV": 4.7}, "ground_state": {"method": "r²SCAN", "program": "dft", "energy_above_hull_meV_per_atom": 0, "magnetic_order": "none"}, "notes_on_the_results": {"notes": ["The bands have a gap of 4.70 eV, against a gap of 4.77 eV without spin–orbit coupling.", "The sums count the calculated bands' states within 1.2 eV of the band edges, with BoltzTraP2's limit on the Fermi function's argument (fd._FD_XMAX) set to 60. For the second set, our script finds the mean squared velocity at each energy in bins of 0.005 meV, on up to eight randomly shifted k-meshes.", "BoltzTraP2 interpolated the bands from 604 k-points that symmetry leaves distinct, and misses further points near the edges by about 1 meV. The crystal's lattice planes lie up to 12.5 Å apart, so each k-point near a band edge was put on a line of 12 across the zone, at right angles to those planes. As a check, the sums were repeated with lines of half as many, and with a Fourier series that is smoother from one line to the next, each time with other random shifts. That changes the given tables of Seebeck coefficients and conductivities by 1% or less, with a coefficient's size taken as at least 86 μV/K and at most 500.", "The values without an axis are for grains of all orientations side by side. In so low a symmetry the axes are the conductivity's principal ones, which are found anew at each doping and temperature. It can conduct under 5% as well along the third as it does at best, so the coefficient there is of little use."]}, "run_times": {"this_property": ["r²SCAN+SOC single point with band energies, 4 runs (36 atoms, 24 k-points): from 43 s (bands at 7 k-points) to 6.5 min (bands at 117 k-points) on 16 vCPUs (Intel Xeon), summing to 11 min.", "r²SCAN+SOC single point with band energies, 3 runs (36 atoms, 24 k-points, bands at 122 k-points): 3.8 to 7.5 min each on 16 vCPUs (Intel Xeon), summing to 16 min.", "BoltzTraP2, band interpolation and Boltzmann transport, 3 runs (36 atoms, 22 bands): from 17 s to 21 s (both of those: 604 irreducible k-points) on 4 vCPUs (AMD EPYC), summing to 59 s.", "Together these used 7.3 vCPU-hours."]}}